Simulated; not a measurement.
{"formula": "PtP2O7", "space_group": "P-1", "property": "infrared spectrum", "method": {"name": "r²SCAN, from the harmonic vibrations at Γ and the Born charges", "program": "dft", "known_error": "In our tests of r²SCAN on 200 measured infrared and Raman lines of 41 crystals, half of the frequencies were within 1.6% and nine in ten within 7%, soft ones worst, but no intensity was compared with a measurement."}, "notes": ["By symmetry, the optical modes are 27Ag, seen in Raman spectra alone; and 30Au, seen in infrared spectra alone.", "Only a few kinds of bond are examined in naming a mode's motion, so it may also stretch others.", "The lines are at their harmonic, transverse frequencies. Stability away from Γ wasn't calculated. Intensities are areas, averaged over directions and for a mole of the formula as it's written. A relative one has the largest as 100, and is null where symmetry forbids the line. Only the main shares of the kinetic energy are given.", "The values leave out spin–orbit coupling.", "The remaining notes are on the crystal's structure and ground state.", "In our tests on compounds of Rh, Ir, Pd, Pt or Au with oxygen or a halogen, the gap in r²SCAN was typically 30 to 50% narrower than HSE06's, which may itself be too wide."], "structure": {"cell": {"a": 4.744, "b": 6.844, "c": 7.981, "alpha": 91.67, "beta": 91.98, "gamma": 107.39}, "sites": [["Pt", "1a", 0, 0, 0], ["Pt", "1h", 0.5, 0.5, 0.5], ["P", "2i", 0.0436, 0.6476, 0.2674], ["P", "2i", 0.3832, 0.7496, 0.8117], ["O", "2i", 0.107, 0.3271, 0.571], ["O", "2i", 0.1435, 0.8393, 0.1673], ["O", "2i", 0.18, 0.5245, 0.8514], ["O", "2i", 0.1957, 0.8958, 0.815], ["O", "2i", 0.323, 0.5843, 0.2967], ["O", "2i", 0.3767, 0.2216, 0.0497], ["O", "2i", 0.481, 0.7484, 0.6312]], "relaxed_in": "r²SCAN", "starting_structure": "a calculated one from the Open Quantum Materials Database"}, "values": {"infrared_active_lines": 30, "strongest_line_cm-1": 1001, "its_intensity_km_per_mol": 2869, "total_intensity_km_per_mol": 10713, "highest_polar_longitudinal_frequency_cm-1": 1197, "lines": [{"frequency_cm-1": 88, "symmetry": "Ag", "relative_intensity": null, "raman_active": true, "kinetic_energy": "O 82%, P 18%"}, {"frequency_cm-1": 105, "symmetry": "Ag", "relative_intensity": null, "raman_active": true, "kinetic_energy": "O 89%", "motion": "bends P₂O₇ groups"}, {"frequency_cm-1": 119, "symmetry": "Au", "relative_intensity": 0, "raman_active": false, "kinetic_energy": "Pt 64%, O 30%"}, {"frequency_cm-1": 122, "symmetry": "Ag", "relative_intensity": null, "raman_active": true, "kinetic_energy": "O 83%, P 17%"}, {"frequency_cm-1": 150, "symmetry": "Au", "relative_intensity": 0, "raman_active": false, "kinetic_energy": "Pt 55%, O 38%"}, {"frequency_cm-1": 172, "symmetry": "Ag", "relative_intensity": null, "raman_active": true, "kinetic_energy": "O 72%, P 28%", "motion": "shifts P₂O₇ groups"}, {"frequency_cm-1": 175, "symmetry": "Au", "relative_intensity": 0, "raman_active": false, "kinetic_energy": "Pt 73%, O 22%"}, {"frequency_cm-1": 193, "symmetry": "Ag", "relative_intensity": null, "raman_active": true, "kinetic_energy": "O 77%, P 23%", "motion": "shifts P₂O₇ groups"}, {"frequency_cm-1": 198, "symmetry": "Au", "relative_intensity": 0, "raman_active": false, "kinetic_energy": "O 76%, Pt 20%", "motion": "bends P₂O₇ groups"}, {"frequency_cm-1": 200, "symmetry": "Ag", "relative_intensity": null, "raman_active": true, "kinetic_energy": "O 92%"}, {"frequency_cm-1": 216, "symmetry": "Au", "relative_intensity": 0, "raman_active": false, "kinetic_energy": "O 54%, Pt 31%"}, {"frequency_cm-1": 223, "symmetry": "Au", "relative_intensity": 0, "raman_active": false, "kinetic_energy": "O 68%, Pt 25%"}, {"frequency_cm-1": 239, "symmetry": "Au", "relative_intensity": 1, "raman_active": false, "kinetic_energy": "O 78%", "motion": "turns P₂O₇ groups"}, {"frequency_cm-1": 258, "symmetry": "Au", "relative_intensity": 0, "raman_active": false, "kinetic_energy": "O 63%, Pt 25%"}, {"frequency_cm-1": 260, "symmetry": "Ag", "relative_intensity": null, "raman_active": true, "kinetic_energy": "O 86%", "motion": "bends P₂O₇ groups"}, {"frequency_cm-1": 265, "symmetry": "Au", "relative_intensity": 1, "raman_active": false, "kinetic_energy": "O 66%, Pt 27%"}, {"frequency_cm-1": 301, "symmetry": "Au", "relative_intensity": 0, "raman_active": false, "kinetic_energy": "O 77%", "motion": "bends P₂O₇ groups"}, {"frequency_cm-1": 308, "symmetry": "Ag", "relative_intensity": null, "raman_active": true, "kinetic_energy": "O 80%, P 20%"}, {"frequency_cm-1": 336, "symmetry": "Ag", "relative_intensity": null, "raman_active": true, "kinetic_energy": "O 82%, P 18%", "motion": "bends P₂O₇ groups"}, {"frequency_cm-1": 346, "symmetry": "Au", "relative_intensity": 4, "raman_active": false, "kinetic_energy": "O 61%, P 21%, Pt 18%"}, {"frequency_cm-1": 377, "symmetry": "Au", "relative_intensity": 0, "raman_active": false, "kinetic_energy": "O 79%", "motion": "bends P₂O₇ groups"}, {"frequency_cm-1": 387, "symmetry": "Ag", "relative_intensity": null, "raman_active": true, "kinetic_energy": "O 88%", "motion": "bends P₂O₇ groups"}, {"frequency_cm-1": 400, "symmetry": "Au", "relative_intensity": 0, "raman_active": false, "kinetic_energy": "O 79%, P 16%", "motion": "bends P₂O₇ groups"}, {"frequency_cm-1": 412, "symmetry": "Ag", "relative_intensity": null, "raman_active": true, "kinetic_energy": "O 86%", "motion": "bends P₂O₇ groups"}, {"frequency_cm-1": 440, "symmetry": "Ag", "relative_intensity": null, "raman_active": true, "kinetic_energy": "O 88%", "motion": "bends P₂O₇ groups"}, {"frequency_cm-1": 442, "symmetry": "Au", "relative_intensity": 3, "raman_active": false, "kinetic_energy": "O 72%, P 21%", "motion": "bends P₂O₇ groups"}, {"frequency_cm-1": 472, "symmetry": "Au", "relative_intensity": 3, "raman_active": false, "kinetic_energy": "O 78%, P 15%", "motion": "bends P₂O₇ groups"}, {"frequency_cm-1": 481, "symmetry": "Ag", "relative_intensity": null, "raman_active": true, "kinetic_energy": "O 79%, P 21%", "motion": "bends P₂O₇ groups"}, {"frequency_cm-1": 489, "symmetry": "Ag", "relative_intensity": null, "raman_active": true, "kinetic_energy": "O 74%, P 26%", "motion": "bends P₂O₇ groups"}, {"frequency_cm-1": 494, "symmetry": "Ag", "relative_intensity": null, "raman_active": true, "kinetic_energy": "O 71%, P 29%", "motion": "bends P₂O₇ groups"}, {"frequency_cm-1": 498, "symmetry": "Au", "relative_intensity": 3, "raman_active": false, "kinetic_energy": "O 59%, P 28%", "motion": "bends P₂O₇ groups"}, {"frequency_cm-1": 517, "symmetry": "Au", "relative_intensity": 7, "raman_active": false, "kinetic_energy": "O 88%", "motion": "bends P₂O₇ groups"}, {"frequency_cm-1": 523, "symmetry": "Ag", "relative_intensity": null, "raman_active": true, "kinetic_energy": "O 69%, P 31%", "motion": "bends P₂O₇ groups"}, {"frequency_cm-1": 524, "symmetry": "Au", "relative_intensity": 2, "raman_active": false, "kinetic_energy": "O 69%, P 24%", "motion": "bends P₂O₇ groups"}, {"frequency_cm-1": 553, "symmetry": "Au", "relative_intensity": 5, "raman_active": false, "kinetic_energy": "O 72%, P 18%", "motion": "bends P₂O₇ groups"}, {"frequency_cm-1": 584, "symmetry": "Ag", "relative_intensity": null, "raman_active": true, "kinetic_energy": "O 92%", "motion": "bends P₂O₇ groups"}, {"frequency_cm-1": 594, "symmetry": "Au", "relative_intensity": 2, "raman_active": false, "kinetic_energy": "O 88%", "motion": "bends P₂O₇ groups"}, {"frequency_cm-1": 599, "symmetry": "Ag", "relative_intensity": null, "raman_active": true, "kinetic_energy": "O 72%, P 28%", "motion": "bends P₂O₇ groups"}, {"frequency_cm-1": 611, "symmetry": "Ag", "relative_intensity": null, "raman_active": true, "kinetic_energy": "O 63%, P 37%", "motion": "bends P₂O₇ groups"}, {"frequency_cm-1": 625, "symmetry": "Au", "relative_intensity": 5, "raman_active": false, "kinetic_energy": "O 70%, P 25%", "motion": "bends P₂O₇ groups"}, {"frequency_cm-1": 647, "symmetry": "Au", "relative_intensity": 10, "raman_active": false, "kinetic_energy": "O 65%, P 28%", "motion": "bends P₂O₇ groups"}, {"frequency_cm-1": 756, "symmetry": "Au", "relative_intensity": 5, "raman_active": false, "kinetic_energy": "P 52%, O 47%", "motion": "stretches P–O symmetrically"}, {"frequency_cm-1": 772, "symmetry": "Ag", "relative_intensity": null, "raman_active": true, "kinetic_energy": "O 52%, P 48%", "motion": "stretches P–O symmetrically"}, {"frequency_cm-1": 924, "symmetry": "Au", "relative_intensity": 47, "raman_active": false, "kinetic_energy": "O 80%, P 20%", "motion": "stretches P–O"}, {"frequency_cm-1": 970, "symmetry": "Ag", "relative_intensity": null, "raman_active": true, "kinetic_energy": "O 81%, P 19%", "motion": "stretches P–O antisymmetrically"}, {"frequency_cm-1": 1001, "symmetry": "Au", "relative_intensity": 100, "raman_active": false, "kinetic_energy": "O 60%, P 40%", "motion": "stretches P–O antisymmetrically"}, {"frequency_cm-1": 1016, "symmetry": "Au", "relative_intensity": 40, "raman_active": false, "kinetic_energy": "O 74%, P 26%", "motion": "stretches P–O antisymmetrically"}, {"frequency_cm-1": 1030, "symmetry": "Au", "relative_intensity": 55, "raman_active": false, "kinetic_energy": "O 70%, P 30%", "motion": "stretches P–O antisymmetrically"}, {"frequency_cm-1": 1031, "symmetry": "Ag", "relative_intensity": null, "raman_active": true, "kinetic_energy": "O 96%", "motion": "stretches P–O"}, {"frequency_cm-1": 1039, "symmetry": "Au", "relative_intensity": 21, "raman_active": false, "kinetic_energy": "O 81%, P 19%", "motion": "stretches P–O"}, {"frequency_cm-1": 1059, "symmetry": "Au", "relative_intensity": 27, "raman_active": false, "kinetic_energy": "O 68%, P 32%", "motion": "stretches P–O antisymmetrically"}, {"frequency_cm-1": 1079, "symmetry": "Ag", "relative_intensity": null, "raman_active": true, "kinetic_energy": "O 80%, P 20%", "motion": "stretches P–O"}, {"frequency_cm-1": 1098, "symmetry": "Au", "relative_intensity": 29, "raman_active": false, "kinetic_energy": "O 75%, P 25%", "motion": "stretches P–O"}, {"frequency_cm-1": 1103, "symmetry": "Ag", "relative_intensity": null, "raman_active": true, "kinetic_energy": "O 67%, P 33%", "motion": "stretches P–O antisymmetrically"}, {"frequency_cm-1": 1122, "symmetry": "Ag", "relative_intensity": null, "raman_active": true, "kinetic_energy": "O 68%, P 32%", "motion": "stretches P–O antisymmetrically"}, {"frequency_cm-1": 1146, "symmetry": "Ag", "relative_intensity": null, "raman_active": true, "kinetic_energy": "O 67%, P 33%", "motion": "stretches P–O antisymmetrically"}, {"frequency_cm-1": 1209, "symmetry": "Ag", "relative_intensity": null, "raman_active": true, "kinetic_energy": "O 62%, P 38%", "motion": "stretches P–O antisymmetrically"}]}, "ground_state": {"method": "r²SCAN", "program": "dft", "energy_above_hull_meV_per_atom": 0, "magnetic_order": "none"}, "notes_on_the_results": {"notes": ["The Born charges, as means over directions and each element's atoms, are 3.51 for Pt, 4.45 for P and −1.77 for O. A line's dipole needn't follow from the mean Born charges, since their principal values run from 2.09 to 4.24 for Pt, from 2.69 to 5.68 for P and from −4.14 to −0.57 for O."]}, "run_times": {"this_property": ["r²SCAN DFPT Γ-point phonons, permittivity and Born charges with their ground state (20 atoms, 72 k-points, further k-points of its own for the field's response): 1.8 min on 16 vCPUs (Intel Xeon)."]}}